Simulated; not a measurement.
{"formula": "FeGe(BO3)2", "space_group": "P-1", "property": "relaxed structure and formation energy", "method": {"name": "r²SCAN+U (U = 2.5 eV on Fe)", "program": "dft", "known_error": "On oxides and halides with a U in our tests, it missed measured formation enthalpies by 0.03 eV per atom and volumes by 1% on average. Its competing phases and elements may have used one too. Put on one zero, their energies agreed within 0.13 meV per atom in nine of ten, but about one magnetic run in fifty ended in another state."}, "notes": ["A learned potential took the relaxation's first steps, and DFT finished it. No distortion of lower symmetry was looked for, except any that an order of spins or orbitals brings, so the crystal may be unstable against one.", "The hull is built from a list of measured and predicted phases of these elements, in the same method. Most of those were relaxed by a learned potential and then loosely by DFT, which in a few left the potential's cell as it was.", "The energies of the metals with a U, and of O₂, F₂ and Cl₂, each have a shift that is fitted to measured formation enthalpies.", "A label such as O1 counts that element's sites, in the structure's order.", "The crystal's structure is within 0.1 Å of space group R-3.", "Our list of phases has no other structure of this formula, so none was compared.", "Its gap is called direct or indirect in the zone of the magnetic cell, which is twice as large as the crystal's primitive cell and folds its bands.", "In our tests on oxides, the gap in r²SCAN with a U missed measured ones by 0.5 eV on average, and was about as often too wide as too narrow.", "r²SCAN+U can choose the wrong magnetic order, or give one to a crystal that really has none.", "With a U, an order of the d orbitals can distort a crystal far more than it really does."], "caution": "Some of these results are doubtful; see the notes after them.", "structure": {"cell": {"a": 4.593, "b": 4.599, "c": 5.547, "alpha": 90.24, "beta": 114.19, "gamma": 119.76}, "sites": [["Fe", "1a", 0, 0, 0], ["Ge", "1g", 0, 0.5, 0.5], ["B", "2i", 0.48, 0.2399, 0.7214], ["O", "2i", 0.1995, 0.9318, 0.7286], ["O", "2i", 0.2049, 0.7321, 0.273], ["O", "2i", 0.4559, 0.526, 0.727]], "relaxed_in": "r²SCAN+U (U = 2.5 eV on Fe)", "before_relaxation": {"source": "a calculated one from the Alexandria database", "space_group": "R-3", "cell": {"a": 4.653, "c": 14.862}, "sites": [["Fe", "3a", 0, 0, 0], ["Ge", "3b", 0, 0, 0.5], ["B", "6c", 0, 0, 0.2401], ["O", "18f", 0.0237, 0.3824, 0.9092]]}}, "values": {"formation_energy_eV_per_atom": -2.228, "energy_above_hull_meV_per_atom": 0, "band_gap_eV": 3.3, "gap_is_direct": false, "least_direct_gap_eV": 3.31, "density_g_per_cm3": 4.56, "volume_Å3_per_atom": 8.95, "magnetic_order": "antiferromagnetic", "kind_of_order_is_decided_in_this_method": true, "net_moment_μB_per_formula_unit": 0.0, "dimensions_of_bonding": 3, "is_polar": false, "nearest_neighbours_Å": {"B–O": 1.37, "Ge–O": 1.89, "Fe–O": 2.15}, "neighbours": {"Fe": "6 O (2 at 2.15, 2 at 2.17 and 2 at 2.18 Å) [FeO₆ octahedron, angles 86 to 94°]", "Ge": "6 O (2 at 1.89 and 4 at 1.90 Å) [GeO₆ octahedron]", "B": "3 O (1 at 1.37 and 2 at 1.38 Å)", "O1": "1 B at 1.38 Å, 1 Ge at 1.90 Å (B–O–Ge 121°) and 1 Fe at 2.15 Å", "O2": "1 B at 1.38 Å, 1 Ge at 1.90 Å (B–O–Ge 122°) and 1 Fe at 2.17 Å", "O3": "1 B at 1.37 Å, 1 Ge at 1.89 Å (B–O–Ge 122°) and 1 Fe at 2.18 Å"}, "shortest_distances_of_other_pairs_Å": {"Fe–Ge": 3.6}, "lowest_mixture_of_other_formulas": [{"formula": "Fe3B7O14", "space_group": "Cc", "share_of_atoms": 0.48, "formation_energy_eV_per_atom": -2.393, "structure_is_by_analogy": true}, {"formula": "GeO2", "space_group": "P4_2/mnm", "share_of_atoms": 0.285, "formation_energy_eV_per_atom": -1.917, "structure_is_from": "the Materials Project"}, {"formula": "Fe4B6O13", "space_group": "I-42m", "share_of_atoms": 0.23, "formation_energy_eV_per_atom": -2.291, "structure_is_by_analogy": true}, {"formula": "Ge", "share_of_atoms": 0.005}], "energy_above_that_mixture_meV_per_atom": -7}, "notes_on_the_results": {"notes": ["The lowest orders that were compared lie within 1 meV per magnetic atom of each other, so in this method the crystal would order only below about 10 K, if at all, unless other pairs of spins couple more strongly.", "The crystal's relaxation began in space group R-3 with 10 atoms in the primitive cell, and didn't keep that symmetry.", "Through its 6 O, Fe shares corners with 6 Ge and 6 B. Through its 6 O, Ge shares corners with 6 Fe and 6 B. Through its 3 O, B shares corners with 3 Fe and 3 Ge.", "The formation energy is relative to Fe's fitted energy, diamond Ge, α-rhombohedral B and O₂'s fitted energy.", "Occupations of the d shells' natural orbitals, out of 1 for each spin, with U = 2.5 eV on Fe: Fe, majority 1.00 × 3, 0.99 × 2 and minority 0.99, 0.10, 0.08, 0.03, 0.02.", "The electrons with a U may settle in several states, and this is the lowest that a search found in this cell. The orbitals with a U have less symmetry than the starting structure, and the atoms were free to follow."]}, "run_times": {"relaxation_and_ground_state": ["The learned potential PET-OMat, first guess at the structure, which DFT may not use (10 atoms): 8 s on 4 vCPUs (Intel Xeon).", "r²SCAN+U single point (10 atoms, 100 k-points, spin-polarised): 12 s on 4 vCPUs (AMD EPYC).", "r²SCAN+U search for the lowest filling of the orbitals, 3 runs (spin-polarised, light settings): from 18 s (20 atoms, 18 k-points) to 60 s (10 atoms, 25 k-points) on 4 vCPUs (AMD EPYC), summing to 1.8 min.", "r²SCAN+U single point, 18 runs: from 9 s (10 atoms, 100 k-points, light settings) to 42 s (10 atoms, 100 k-points, spin-polarised) on 4 vCPUs (AMD EPYC), summing to 5.7 min.", "r²SCAN+U single point, 8 runs (20 atoms, spin-polarised): from 8 s (60 k-points, light settings) to 27 s (224 k-points) on 16 vCPUs (AMD EPYC), summing to 89 s.", "r²SCAN+U relaxation (10 atoms, 100 k-points, spin-polarised, 7 steps): 35 s on 4 vCPUs (AMD EPYC).", "r²SCAN+U relaxation, 4 runs (10 atoms, spin-polarised): from 22 s (100 k-points, 9 steps) to 26 s (448 k-points, 2 steps) on 16 vCPUs (AMD EPYC), summing to 99 s.", "r²SCAN+U single point with band energies, 2 runs (20 atoms, 224 k-points, spin-polarised): 22 s (bands at 51 k-points) and 35 s (bands at 200 k-points) on 16 vCPUs (AMD EPYC).", "Together these used 99 vCPU-minutes."]}}